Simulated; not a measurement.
{"conductor": "RuAl (CsCl type)", "space_group": "Pm-3m (221)", "shape": "a free-standing (110) film", "atoms_in_the_bare_cut's_repeat": "Al14Ru14", "cover_on_the_upper_face": "O", "nominal_thickness_nm_at_r²SCAN's_lattice": 2.95, "series": ["The (110) films of RuAl (CsCl type), with O on the upper face", "Covers on the 2.95 nm (110) film of RuAl (CsCl type)"], "about": "The ballistic conductance counts the channels that are open along the current, with the atoms at rest. It's the most that this perfect periodic structure could pass, with ideal contacts, and isn't a resistivity: a real line conducts far less once it's longer than a mean free path, and roughness can scatter its surface's states most.", "method": "Plane-wave PAW DFT in VASP, in r²SCAN, PBEsol and RPBE, at 450 eV, with the datasets O, Al and Ru_pv, about 13 Å of vacuum and no dipole correction. The structure is r²SCAN's, and in PBEsol and RPBE it's scaled evenly to that method's own bulk volume, without being relaxed again. The self-consistent run, which gives the work function, has a Gaussian smearing of 0.06 eV, and k-points that span 60 Å or more. In its fixed potential we took the bands and their slopes at 176 k-points in r²SCAN. Our own script then continued each level linearly across its cell of that mesh, found the chemical potential at 300 K, and averaged the number of open channels over the electrons' energies. The bulk's values are calculated likewise, along the same direction. The nominal thickness is that of a layer that holds the conductor's atoms at the bulk's mean volume for an atom. The adsorption energy is over the bare film and half of a molecule of O2, at 0 K and with no zero-point energy, so a negative one binds. 1 fΩ m² is 10⁻¹⁵ Ω m², and one quantum is 77.5 µS.", "structure_found_by": "It's a flat cut through the crystal. It keeps r²SCAN's bulk lattice along its plane, in the shortest repeat. PBEsol relaxed all its atoms, both as cut and from a shaken start with no symmetry. The shaken one ended no lower, to within 9 meV, so r²SCAN then relaxed the other. Longer repeats and other packings weren't searched, so it needn't be the lowest form, and a real film might reconstruct or break up. One O atom in each repeat was then set on the upper face at 6 places in turn, and the whole film was shaken and relaxed in PBEsol. Those ended up to 1.77 eV apart, and r²SCAN relaxed the lowest, in any symmetry that it nearly had and that cost it no energy. It did the same for the next that was over 0.02 eV higher, and this is the lower of the two. Other coverages, other orders and starts beneath the face weren't tried. The cover has one atom in each repeat of the bare film, or 7.9 per nm². It's perfectly ordered, so it changes the bands but scatters nothing. Its atoms lie 3.0 Å apart, in rows that are 4.2 Å apart and run at 0° to [001] and 90° to [1-10]. r²SCAN's relaxation has 0.1 eV of smearing, and k-points that span 40 Å or more. With those it also tried a start with parallel moments and one with mixed signs. The cell is 0.012 eV lower with moments, so it was relaxed again with them, and the other methods start from those. Each method's final run also started from larger moments, whose state is taken, with no further relaxation, if it's over 3 meV lower. Another magnetic order may be lower still. The bare film, with which it's compared, is magnetic.", "tests": "Our sums gave free electrons' exact conductance within 1% in one, two and three dimensions, but they can miscount at a node or a small gap, usually upwards, unless the mesh there is very fine. Several metals' bulk conductances are within about 1% of those that a second code, our DFT code, gave by another method, and CoSi's and CuAl2's within 3%. A finer mesh moved most tested bulks' by at most about 1%. In seven films, of Cu, Ru, Mo, NiAl, MoP, CoSi and NbAs, a cutoff of 600 eV, 5 Å more vacuum, denser k-points or a finer mesh for the bands moved r²SCAN's conductance by at most 1.1%, its excess energy by 0.4% and its work function by 0.03 eV (0.7%). ", "lab_check": "The conductance hasn't been checked against measurements. The work functions missed our check, on 24 clean faces of ten elements, in films of 1.5 nm or more, against Derry, Kern and Worth's recommended values (as arXiv:1902.07811 quotes them). On average r²SCAN's were 0.28 eV (5.9%) off, PBEsol's 0.20 eV (4.2%) and RPBE's 0.41 eV (8.7%), mostly too low, where our mark was 5%. Their changes between faces were 38 to 43% off, against a mark of 35%, though about 89% had the right sign.", "doubts": ["Some of these results are doubtful; see the notes after them."], "results": {"r²SCAN": {"ballistic_conductance_along": {"[001]": {"in_quanta_of_2e2_over_h_per_nm_of_width": 43.2, "per_area_of_the_cross_section_per_fOhm_m2": 1.13, "the_bulk's_per_fOhm_m2": 1.27, "over_the_bulk's": 0.894, "over_the_bare_film's": 0.961, "quanta_with_the_chemical_potential_shifted_by_eV": {"-0.2": 46.5, "-0.1": 45.5, "+0.1": 40.4, "+0.2": 36.3}, "percent_in_the_up_spin": 50, "conductivity_over_the_bulk's_if_all_states_had_one_lifetime": 0.725}, "[1-10]": {"in_quanta_of_2e2_over_h_per_nm_of_width": 31.6, "per_area_of_the_cross_section_per_fOhm_m2": 0.828, "the_bulk's_per_fOhm_m2": 1.36, "over_the_bulk's": 0.608, "over_the_bare_film's": 0.897, "quanta_with_the_chemical_potential_shifted_by_eV": {"-0.2": 35.4, "-0.1": 33.5, "+0.1": 29.4, "+0.2": 26.1}, "percent_in_the_up_spin": 48, "conductivity_over_the_bulk's_if_all_states_had_one_lifetime": 0.469}}, "density_of_states_at_the_chemical_potential_per_eV_and_atom_of_the_conductor": 0.756, "the_bulk's_density_of_states": 0.773, "mean_of_the_two_faces'_work_functions_eV": 5.29, "adsorption_energy_eV_per_atom": -3.3, "moments_in_the_atoms'_spheres_muB": {"least": -0.07, "most": 0.55, "sum": 1.26}}, "PBEsol": {"lengths_scaled_by": 0.9978, "ballistic_conductance_along": {"[001]": {"in_quanta_of_2e2_over_h_per_nm_of_width": 44.6, "per_area_of_the_cross_section_per_fOhm_m2": 1.17, "the_bulk's_per_fOhm_m2": 1.28, "over_the_bulk's": 0.917, "over_the_bare_film's": 0.978, "quanta_with_the_chemical_potential_shifted_by_eV": {"-0.2": 46.1, "-0.1": 46.6, "+0.1": 42.3, "+0.2": 39.5}, "conductivity_over_the_bulk's_if_all_states_had_one_lifetime": 0.725}, "[1-10]": {"in_quanta_of_2e2_over_h_per_nm_of_width": 31.6, "per_area_of_the_cross_section_per_fOhm_m2": 0.832, "the_bulk's_per_fOhm_m2": 1.37, "over_the_bulk's": 0.607, "over_the_bare_film's": 0.895, "quanta_with_the_chemical_potential_shifted_by_eV": {"-0.2": 35.0, "-0.1": 33.2, "+0.1": 29.7, "+0.2": 26.7}, "conductivity_over_the_bulk's_if_all_states_had_one_lifetime": 0.469}}, "density_of_states_at_the_chemical_potential_per_eV_and_atom_of_the_conductor": 0.814, "the_bulk's_density_of_states": 0.794, "mean_of_the_two_faces'_work_functions_eV": 5.29, "adsorption_energy_eV_per_atom": -3.21, "moments_in_the_atoms'_spheres_muB": "none"}, "RPBE": {"lengths_scaled_by": 1.0125, "ballistic_conductance_along": {"[001]": {"in_quanta_of_2e2_over_h_per_nm_of_width": 43.9, "per_area_of_the_cross_section_per_fOhm_m2": 1.14, "the_bulk's_per_fOhm_m2": 1.24, "over_the_bulk's": 0.917, "over_the_bare_film's": 0.972, "quanta_with_the_chemical_potential_shifted_by_eV": {"-0.2": 46.8, "-0.1": 45.4, "+0.1": 41.7, "+0.2": 36.9}, "conductivity_over_the_bulk's_if_all_states_had_one_lifetime": 0.727}, "[1-10]": {"in_quanta_of_2e2_over_h_per_nm_of_width": 31.5, "per_area_of_the_cross_section_per_fOhm_m2": 0.815, "the_bulk's_per_fOhm_m2": 1.33, "over_the_bulk's": 0.614, "over_the_bare_film's": 0.895, "quanta_with_the_chemical_potential_shifted_by_eV": {"-0.2": 35.2, "-0.1": 33.0, "+0.1": 29.3, "+0.2": 25.8}, "conductivity_over_the_bulk's_if_all_states_had_one_lifetime": 0.479}}, "density_of_states_at_the_chemical_potential_per_eV_and_atom_of_the_conductor": 0.874, "the_bulk's_density_of_states": 0.855, "mean_of_the_two_faces'_work_functions_eV": 5.09, "adsorption_energy_eV_per_atom": -2.79, "moments_in_the_atoms'_spheres_muB": "none"}}, "agreement_on_the_conductance_per_area": {"[001]": {"range_across_methods_as_percent_of_their_mean": 4, "it_is": "below the bulk's in every method"}, "[1-10]": {"range_across_methods_as_percent_of_their_mean": 2, "it_is": "below the bulk's in every method"}}, "inside_the_film": {"about": "In r²SCAN. The shares of the conductance along [001] weigh each state by its projections on the atoms' spheres, which favour d orbitals.", "layers": 14, "spacings_of_the_top_layers_in_the_bulk_and_here_A": [[2.109, 2.174], [2.109, 2.109], [2.109, 2.117]], "the_cover": {"atoms_per_nm2": 7.9, "height_over_the_conductor's_highest_atom_A": 0.87, "bonds_within_1.25_times_its_shortest_A": {"Al": [1.8, 1.8], "Ru": [2.15]}, "percent_of_the_conductance": 0.4}, "percent_of_the_conductance_by_layer_from_the_top": [["AlRu", 6.7], ["AlRu", 6.9], ["AlRu", 5.6], ["AlRu", 7.5], ["AlRu", 7.4], ["AlRu", 7.5], ["AlRu", 7.2], ["AlRu", 7.2], ["AlRu", 7.3], ["AlRu", 7.3], ["AlRu", 7.4], ["AlRu", 7.0], ["AlRu", 7.0], ["AlRu", 7.6]], "surface_states": {"about": "States with over three quarters of their weight within 5 Å of the outermost atoms. We haven't tested which of them are topological.", "percent_of_the_conductance": 3, "percent_of_the_atoms_that_lie_there": 38}}, "structure_in_r²SCAN": {"repeat_A": [[2.983, 0.0, 0.0], [0.0, 4.2186, 0.0]], "currents'_directions": {"[001]": [1.0, 0.0, 0.0], "[1-10]": [0.0, 1.0, 0.0]}, "atoms_A": [["Al", 1.492, 0.004, 7.537], ["Ru", 0.001, 2.113, 7.511], ["Al", 1.492, 2.115, 9.614], ["Ru", 0.001, 0.006, 9.622], ["Al", 1.492, 0.007, 11.717], ["Ru", 0.001, 2.116, 11.717], ["Al", 1.492, 2.115, 13.828], ["Ru", 0.001, 0.006, 13.828], ["Al", 1.492, 0.006, 15.938], ["Ru", 0.001, 2.115, 15.938], ["Al", 1.492, 2.119, 18.047], ["Ru", 0.001, 0.009, 18.045], ["Al", 1.492, 0.009, 20.153], ["Ru", 0.001, 2.119, 20.155], ["Al", 1.492, 2.113, 22.264], ["Ru", 0.001, 0.003, 22.262], ["Al", 1.492, 0.001, 24.367], ["Ru", 0.001, 2.111, 24.374], ["Al", 1.492, 2.117, 26.489], ["Ru", 0.001, 0.009, 26.469], ["Al", 1.492, 0.006, 28.565], ["Ru", 0.001, 2.112, 28.602], ["Al", 1.492, 2.088, 30.731], ["Ru", 0.001, -0.017, 30.671], ["Al", 1.492, -0.074, 32.702], ["Ru", 0.001, 2.082, 32.918], ["Al", 1.492, 2.384, 35.252], ["Ru", 0.001, 0.247, 34.716], ["O", 0.001, 1.878, 36.123]], "their_moments_muB": [-0.01, 0.33, -0.01, 0.09, 0.0, -0.02, 0.0, -0.02, 0.0, -0.01, 0.0, 0.0, 0.0, 0.0, 0.0, 0.0, 0.0, 0.0, 0.0, -0.03, 0.0, -0.06, 0.0, 0.0, -0.01, 0.47, -0.01, 0.54, 0.0]}, "notes_on_the_results": {"doubts": ["It has moments in r²SCAN, unlike the bulk in these runs. r²SCAN tends to overestimate a metal's moments, so they may be too large or spurious.", "The methods differ by over half on the largest moment, which is part of their spread."]}, "run_times": ["r²SCAN relaxation of a bulk crystal, in VASP (2 atoms): 20 s on 16 vCPUs (AMD EPYC).", "r²SCAN bands of a bulk crystal, in VASP (2 atoms): 431 s on 16 vCPUs (Intel Xeon).", "PBEsol relaxation of a bulk crystal, in VASP, 2 runs (2 atoms): 6 to 12 s each on 16 vCPUs (AMD EPYC, Intel Xeon).", "PBEsol bands of a bulk crystal, in VASP (2 atoms): 132 s on 16 vCPUs (Intel Xeon).", "RPBE relaxation of a bulk crystal, in VASP, 2 runs (2 atoms): 7 to 16 s each on 16 vCPUs (AMD EPYC).", "RPBE bands of a bulk crystal, in VASP (2 atoms): 176 s on 16 vCPUs (Intel Xeon).", "PBEsol relaxation of a film, in VASP, 10 runs (28 to 29 atoms): 371 to 9,506 s each on 32 vCPUs (AMD EPYC, Intel Xeon).", "r²SCAN relaxation of a film, in VASP, 6 runs (28 to 29 atoms): 1,432 to 5,291 s each on 32 vCPUs (AMD EPYC, Intel Xeon).", "r²SCAN single point of a film, in VASP, 9 runs (28 to 29 atoms): 2,287 to 8,551 s each on 32 vCPUs (AMD EPYC, Intel Xeon).", "r²SCAN bands of a film, in VASP, 2 runs (28 to 29 atoms): 12,227 to 18,170 s each on 32 vCPUs (AMD EPYC, Intel Xeon).", "r²SCAN single point of a bulk crystal, in VASP (2 atoms): 220 s on 16 vCPUs (AMD EPYC).", "PBEsol bands of a film, in VASP, 2 runs (28 to 29 atoms): 3,921 to 6,249 s each on 32 vCPUs (AMD EPYC, Intel Xeon).", "PBEsol single point of a film, in VASP, 3 runs (28 to 29 atoms): 2,179 to 3,160 s each on 32 vCPUs (AMD EPYC).", "PBEsol single point of a bulk crystal, in VASP (2 atoms): 42 s on 16 vCPUs (AMD EPYC).", "RPBE bands of a film, in VASP, 2 runs (28 to 29 atoms): 5,259 to 5,441 s each on 32 vCPUs (AMD EPYC, Intel Xeon).", "RPBE single point of a film, in VASP, 3 runs (28 to 29 atoms): 2,293 to 2,870 s each on 32 vCPUs (AMD EPYC).", "RPBE single point of a bulk crystal, in VASP (2 atoms): 80 s on 16 vCPUs (AMD EPYC).", "r²SCAN relaxation of a molecule, in VASP, 2 runs (2 atoms): 24 to 63 s each on 16 vCPUs (AMD EPYC).", "r²SCAN single point of a molecule, in VASP (2 atoms): 34 s on 16 vCPUs (AMD EPYC).", "PBEsol relaxation of a molecule, in VASP, 2 runs (2 atoms): 14 to 30 s each on 16 vCPUs (AMD EPYC).", "PBEsol single point of a molecule, in VASP (2 atoms): 14 s on 16 vCPUs (AMD EPYC).", "RPBE relaxation of a molecule, in VASP, 2 runs (2 atoms): 17 to 28 s each on 16 vCPUs (AMD EPYC).", "RPBE single point of a molecule, in VASP (2 atoms): 13 s on 16 vCPUs (AMD EPYC)."]}